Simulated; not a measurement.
{"formula": "NbMnCo", "space_group": "Imma", "property": "plasma frequency and Fermi velocity", "method": {"name": "r²SCAN", "program": "The DFT code and BoltzTraP2 26.3.1", "known_error": "In our tests on 28 metals, its plasma frequencies missed the measured ones by 13% in the median and were mostly too high, most of all in the magnets Fe and FeSn, at 1.7 and 2.6 times the measured."}, "notes": ["BoltzTraP2 interpolated the bands from 5110 irreducible k-points. The sums over the Fermi surface are at 300 K, without spin–orbit coupling. The plasma frequency is Drude's, unscreened. All electrons are taken to have one mean free path λ, which isn't calculated. Correlations that make electrons heavier are left out.", "These are the figures of the magnetic order that is given, and can change much with that order.", "The remaining notes are on the crystal's structure and ground state.", "r²SCAN puts the magnetic metals Cr, Fe and Co too low in energy beside many of their compounds, so one that has been made can seem unstable, most of all where that element is among its competing phases.", "r²SCAN can give a metal moments that are too large, or that the real one lacks, and can choose the wrong order."], "structure": {"cell": {"a": 4.789, "b": 4.912, "c": 6.809}, "sites": [["Nb", "4e", 0, 0.25, 0.6285], ["Mn", "4c", 0.25, 0.25, 0.25], ["Co", "4a", 0, 0, 0]], "relaxed_in": "r²SCAN", "starting_structure": "a calculated one from the Alexandria database"}, "values": {"plasma_frequency_eV": 3.3, "rms_fermi_velocity_1e5_m_per_s": 2.39, "resistivity_times_mean_free_path_1e-16_ohm_m2": 11.7, "lowest_plasma_frequency_eV": 3.19, "highest_plasma_frequency_eV": 3.4, "resistivity_times_mean_free_path_along_best_axis_1e-16_ohm_m2": 11.4, "resistivity_times_mean_free_path_along_worst_axis_1e-16_ohm_m2": 11.8}, "ground_state": {"method": "r²SCAN", "program": "dft", "energy_above_hull_meV_per_atom": 101, "magnetic_order": "antiferromagnetic"}, "notes_on_the_results": {"notes": ["The plasma frequency is 3.40 eV along b, 3.29 along c and 3.19 along a, with a root mean square of 3.30. On their own k-mesh, these sums have 0.97 states per eV and atom at the Fermi level.", "The resistivity times λ is 11.4 × 10⁻¹⁶ Ω m² along c, 11.8 along b and 11.8 along a, with a harmonic mean of 11.7."]}, "run_times": {"this_property": ["r²SCAN single point with band energies, 14 runs (6 atoms, 1,152 k-points, spin-polarised): from 16 s (bands at 320 k-points) to 29 s (bands at 603 k-points) on 16 vCPUs (AMD EPYC), summing to 5.7 min.", "BoltzTraP2, band interpolation and Boltzmann transport, 3 runs (6 atoms, 10 bands): from 9 s (282 irreducible k-points) to 20 s (1,810 irreducible k-points) on 4 vCPUs (AMD EPYC), summing to 40 s.", "BoltzTraP2, band interpolation and Boltzmann transport (6 atoms, 10 bands, 5,110 irreducible k-points): 2.4 min on 32 vCPUs (Intel Xeon).", "Together these used 2.9 vCPU-hours."]}}